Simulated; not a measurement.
{"formula": "Bi6Cu3S10I", "space_group": "Pnma", "property": "relaxed structure and ground state", "method": {"name": "BLYP", "program": "dft", "in_general": "The crystal is relaxed with density functional theory in a plane-wave PAW code, using BLYP, a GGA functional, with spin. DFT starts from a learned potential's guess (PET-MAD or PET-OMat) where that lies near the starting structure, and from the starting structure too where the guess goes far. A few collinear magnetic orders are tried wherever a moment survives, and the relaxation keeps the starting symmetry unless such an order lowers it. All this is at 0 K, for perfectly ordered crystals, without zero-point energy, spin–orbit coupling, a Hubbard U or long-range dispersion forces.", "caveats": ["Spin–orbit coupling, which is left out, may narrow or close this gap. In our tests on 266 insulators with bismuth, pooled over methods from PBE and r²SCAN to hybrids and G₀W₀, it took 0.45 eV off the gap in the median, and up to 1.7."]}, "structure": {"cell": {"a": 18.651, "b": 4.157, "c": 28.449}, "sites": [["Bi", "4c", 0.0252, 0.25, 0.1328], ["Bi", "4c", 0.133, 0.25, 0.7459], ["Bi", "4c", 0.232, 0.25, 0.3386], ["Bi", "4c", 0.3461, 0.25, 0.0722], ["Bi", "4c", 0.4016, 0.25, 0.5088], ["Bi", "4c", 0.4568, 0.25, 0.9373], ["Cu", "4c", 0.0393, 0.25, 0.3105], ["Cu", "4c", 0.2988, 0.25, 0.6449], ["Cu", "4c", 0.3353, 0.25, 0.747], ["S", "4c", 0.0273, 0.25, 0.9465], ["S", "4c", 0.0785, 0.25, 0.5127], ["S", "4c", 0.1362, 0.25, 0.0719], ["S", "4c", 0.164, 0.25, 0.8378], ["S", "4c", 0.1842, 0.25, 0.6331], ["S", "4c", 0.2352, 0.25, 0.2469], ["S", "4c", 0.3893, 0.25, 0.8231], ["S", "4c", 0.405, 0.25, 0.6771], ["S", "4c", 0.4631, 0.25, 0.2544], ["S", "4c", 0.4807, 0.25, 0.1137], ["I", "4c", 0.2536, 0.25, 0.9616]], "relaxed_in": "BLYP", "starting_structure": "a measured one from the Crystallography Open Database", "before_relaxation": {"space_group": "Pnma", "cell": {"a": 17.476, "b": 4.008, "c": 27.391}, "sites": [["Bi", "4c", 0.0088, 0.25, 0.1457], ["Bi", "4c", 0.136, 0.25, 0.7421], ["Bi", "4c", 0.2433, 0.25, 0.345], ["Bi", "4c", 0.336, 0.25, 0.0738], ["Bi", "4c", 0.3998, 0.25, 0.5067], ["Bi", "4c", 0.4566, 0.25, 0.9375], ["Cu", "4c", 0.0509, 0.25, 0.3115], ["Cu", "4c", 0.3174, 0.25, 0.6191], ["Cu", "4c", 0.3503, 0.25, 0.7523], ["S", "4c", 0.0297, 0.25, 0.9464], ["S", "4c", 0.0836, 0.25, 0.5116], ["S", "4c", 0.1372, 0.25, 0.0764], ["S", "4c", 0.1425, 0.25, 0.8371], ["S", "4c", 0.1929, 0.25, 0.635], ["S", "4c", 0.24, 0.25, 0.2498], ["S", "4c", 0.3757, 0.25, 0.834], ["S", "4c", 0.4068, 0.25, 0.679], ["S", "4c", 0.4705, 0.25, 0.2522], ["S", "4c", 0.4746, 0.25, 0.1147], ["I", "4c", 0.2506, 0.25, 0.9546]]}}, "values": {"volume_Å3_per_atom": 27.57, "density_g_per_cm3": 5.7, "formation_energy_eV_per_atom": -0.302, "band_gap_eV": 0.33, "least_direct_gap_eV": 0.33, "magnetic_order": "none"}, "measured": ["The calculation began from the structure of COD 1561613 (Liang et al., Journal of Solid State Chemistry, 2015, doi:10.1016/j.jssc.2015.09.030)."], "notes_on_the_results": {"notes": ["Relaxed Bi₆Cu₃S₁₀I: space group Pnma, 80 atoms in the primitive cell, 27.57 Å³ per atom, 5.70 g/cm³", "Neighbours: Bi1 and Bi2 have 6 S (3 at 2.68 to 2.76 and 3 at 3.22 to 3.41 Å). Bi3 has 5 S (1 at 2.61, 2 at 2.84 and 2 at 3.10 Å), 3 Cu (2 at 3.56 and 1 at 3.68 Å) and 2 I at 4.08 Å. Bi4 and Bi6 have 5 S at 2.68 to 3.06 Å and 1 I at 3.59 to 3.85 Å [more S from 3.48 Å]. Bi5 has 5 S (1 at 2.66, 2 at 2.84 and 2 at 3.04 Å) and 2 I at 3.81 Å. Cu1 has 4 S (1 at 2.33, 1 at 2.42 and 2 at 2.50 Å) [CuS₄, with angles of 97, 113 and 116°]. Cu2 has 4 S (1 at 2.16, 1 at 2.18 and 2 at 3.18 Å, the nearest two 164° apart) and 1 Cu at 2.98 Å [CuS₄, with angles of 82, 86, 106 and 164°; 2 more S at 3.63 Å]. Cu3 has 4 S (1 at 2.37, 1 at 2.39 and 2 at 2.46 Å) and 1 Cu at 2.98 Å [CuS₄ tetrahedron, angles 103 to 122°]. S1 has 5 Bi (1 at 2.66, 2 at 3.04 and 2 at 3.22 Å). S2 has 5 Bi (1 at 2.68, 2 at 3.03 and 2 at 3.06 Å). S3 has 3 Bi (1 at 2.70 and 2 at 2.84 Å) and 2 Cu at 3.18 Å. S4 has 3 Bi (1 at 2.68 and 2 at 2.84 Å). S5 and S9 have 1 Cu at 2.16 to 2.33 Å and 3 Bi (2 at 2.76 and 1 at 3.35 to 3.41 Å). S6 has 2 Cu at 2.46 Å and 3 Bi (1 at 2.61 and 2 at 3.22 Å). S7 has 3 Cu (1 at 2.39 and 2 at 2.50 Å) and 2 Bi at 3.10 Å. S8 has 2 Cu at 2.18 and 2.37 Å (82° apart) and 2 Bi at 2.76 Å. S10 has 1 Cu at 2.42 Å and 3 Bi (1 at 2.77 and 2 at 2.79 Å). I has 6 Bi at 3.59 to 4.08 Å.", "DFT ends in this structure from a learned potential's guess, which lay near the starting structure.", "Formation energy: −0.302 eV per atom, from rhombohedral Bi (space group R-3m), fcc Cu (space group Fm-3m), orthorhombic S₈ (space group Fddd) and solid I₂ (space group Cmce).", "Magnetism: no moments survive from a start with parallel spins.", "Band gap (BLYP): 0.33 eV, direct, at Γ. Spin–orbit coupling, which is left out, may narrow or close this gap. In our tests on 266 insulators with bismuth, pooled over methods from PBE and r²SCAN to hybrids and G₀W₀, it took 0.45 eV off the gap in the median, and up to 1.7."]}, "run_times": {"this_calculation": ["The learned potential PET-MAD, first guess at the structure, which DFT may not use (80 atoms): 14 s on 4 vCPUs (AMD EPYC).", "BLYP single point, 4 runs (80 atoms): from 29 s (8 k-points, light settings) to 1.8 min (8 k-points, spin-polarised) on 16 vCPUs, summing to 4.9 min.", "BLYP relaxation, 2 runs (80 atoms): 54 s (24 k-points, 2 steps) and 12 min (12 k-points, 21 steps) on 16 vCPUs.", "BLYP single point with band energies, 2 runs (80 atoms, 12 k-points): 1.9 min (bands at 11 k-points) and 5.1 min (bands at 60 k-points) on 16 vCPUs (Intel Xeon).", "Together these used 6.7 vCPU-hours."]}}